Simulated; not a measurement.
{"formula": "LaFeNi", "space_group": "Imma", "property": "plasma frequency and Fermi velocity", "method": {"name": "r²SCAN", "program": "The DFT code and BoltzTraP2 26.3.1", "known_error": "In our tests on 28 metals, its plasma frequencies missed the measured ones by 13% in the median and were mostly too high, most of all in the magnets Fe and FeSn, at 1.7 and 2.6 times the measured."}, "notes": ["BoltzTraP2 interpolated the bands from 746 irreducible k-points. The sums over the Fermi surface are at 300 K, without spin–orbit coupling, averaged over magnetic domains. The plasma frequency is Drude's, unscreened. All electrons are taken to have one mean free path λ, which isn't calculated. Correlations that make electrons heavier are left out.", "These are the figures of the magnetic order that is given, and can change much with that order.", "The remaining notes are on the crystal's structure and ground state.", "r²SCAN puts the magnetic metals Cr, Fe and Co too low in energy beside many of their compounds, so one that has been made can seem unstable, most of all where that element is among its competing phases.", "r²SCAN can give a metal moments that are too large, or that the real one lacks, and can choose the wrong order."], "caution": "The crystal's structure or ground state is in some doubt; see the notes after the results.", "structure": {"cell": {"a": 4.985, "b": 5.536, "c": 7.58}, "sites": [["La", "4e", 0, 0.25, 0.6186], ["Ni", "4a", 0, 0, 0], ["Fe", "4c", 0.25, 0.25, 0.25]], "relaxed_in": "r²SCAN", "starting_structure": "a guess, made by putting other elements into a known structure and scaling its cell"}, "values": {"plasma_frequency_eV": 2.28, "rms_fermi_velocity_1e5_m_per_s": 2.15, "resistivity_times_mean_free_path_1e-16_ohm_m2": 21.7, "lowest_plasma_frequency_eV": 1.88, "highest_plasma_frequency_eV": 2.67, "resistivity_times_mean_free_path_along_best_axis_1e-16_ohm_m2": 15.8, "resistivity_times_mean_free_path_along_worst_axis_1e-16_ohm_m2": 31.2}, "ground_state": {"method": "r²SCAN", "program": "dft", "energy_above_hull_meV_per_atom": 179, "magnetic_order": "antiferromagnetic"}, "notes_on_the_results": {"notes": ["The plasma frequency is 2.67 eV along a, 2.23 along c and 1.88 along b, with a root mean square of 2.28. On their own k-mesh, these sums have 0.75 states per eV and atom at the Fermi level.", "The resistivity times λ is 15.8 × 10⁻¹⁶ Ω m² along a, 23.2 along c and 31.2 along b, with a harmonic mean of 21.7.", "The remaining notes are on the crystal's structure and ground state.", "In its magnetic order, a distortion strains the crystal by up to 0.7% and shifts atoms by up to 0.02 Å, which is averaged out in the structure that is given."]}, "run_times": {"this_property": ["r²SCAN single point with band energies, 6 runs (12 atoms, 500 k-points, spin-polarised): from 39 s (bands at 112 k-points) to 79 s (bands at 320 k-points) on 16 vCPUs (AMD EPYC), summing to 6.0 min.", "BoltzTraP2, band interpolation and Boltzmann transport, 3 runs (12 atoms, 18 bands): from 6 s (112 irreducible k-points) to 9 s (746 irreducible k-points) on 4 vCPUs (AMD EPYC), summing to 22 s.", "Together these used 97 vCPU-minutes."]}}